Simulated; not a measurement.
{"formula": "EuMg2Sb2", "space_group": "P-3m1", "property": "a calculation that gave no result", "of": "relaxed structure and ground state", "method": {"name": "AM05", "program": "VASP 6.6.1", "in_general": "The crystal is relaxed with density functional theory in VASP, a plane-wave PAW code, using AM05, a GGA functional, with spin. DFT starts from a learned potential's guess (PET-MAD or PET-OMat) where that lies near the starting structure, and from the starting structure too where the guess goes far. A few collinear magnetic orders are tried wherever a moment survives, and the relaxation keeps the starting symmetry unless such an order lowers it. All this is at 0 K, for perfectly ordered crystals, without zero-point energy, spin–orbit coupling, a Hubbard U or long-range dispersion forces. VASP gives the energies, forces and stresses, and our own optimiser moves the atoms and the cell, with the stress corrected for the finite cutoff."}, "notes": ["Its times may leave out other runs that it had begun."], "structure": {"relaxed_in": null, "starting_structure": "a measured one from the Crystallography Open Database", "before_relaxation": {"space_group": "P-3m1", "cell": {"a": 4.695, "c": 7.724}, "sites": [["Eu", "1a", 0, 0, 0], ["Mg", "2d", "1/3", "2/3", 0.3692], ["Sb", "2d", "1/3", "2/3", 0.7471]]}}, "notes_on_the_results": {"notes": ["The electrons did not reach self-consistency."]}, "run_times": {"this_calculation": ["VASP, AM05 single point, 9 runs (spin-polarised): from 2.1 min (5 atoms, 36 k-points, light settings) to 34 min (10 atoms, 288 k-points) on 16 vCPUs (AMD EPYC), summing to 75 min.", "VASP, AM05 single point, 2 runs (20 atoms, spin-polarised): 17 min (72 k-points, light settings) and 58 min (144 k-points) on 32 vCPUs (Intel Xeon).", "The learned potential PET-OMat, finite-difference Hessian to precondition DFT's relaxation, 3 runs: from 10 s (5 atoms) to 14 s (20 atoms) on 4 vCPUs (AMD EPYC), summing to 37 s.", "VASP, AM05 relaxation, 2 runs (spin-polarised): 9.2 min (5 atoms, 196 k-points, 3 steps) and 33 min (10 atoms, 98 k-points, 7 steps) on 16 vCPUs (AMD EPYC).", "VASP, AM05 relaxation (20 atoms, 32 k-points, spin-polarised, 7 steps): 96 min on 32 vCPUs (AMD EPYC).", "VASP, AM05 single point with band energies, with its SCF unconverged, 2 runs (5 atoms, 576 k-points, spin-polarised): 16 to 21 min each on 16 vCPUs (AMD EPYC).", "VASP, check of an input that wasn't run, unfinished: 2 s on 16 vCPUs (AMD EPYC).", "Together these used 132 vCPU-hours."]}}